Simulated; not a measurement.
{"formula": "Si2Se3S", "space_group": "Cm", "property": "point defect", "of": {"defect": "interstitial S"}, "method": {"name": "r²SCAN+rVV10 supercell at one k-point, searched from several starting structures in PBEsol, corrected for its size, and set against HSE06's band edges", "program": "VASP 6.6.1, with our DFT code for the band edges and the permittivity, and pydefect 0.10.1 for the correction", "known_error": "This sort of defect wasn't checked systematically, but donors' levels deeper than 0.1 eV were 0.4 eV from measured ones on average, and anion vacancies' 0.6 eV; formation energies were 0.5 eV off for Schottky and Frenkel pairs, nearly all in halides, and a like calculation of neutral oxygen vacancies was 0.8 eV off."}, "notes": ["Charges from +2 to −2 were calculated, in a supercell of 48 atoms whose images lie 11.5 Å apart. There, at one mean-value k-point, away from Γ, VASP relaxed 15 defect structures with PBEsol, and then, with r²SCAN+rVV10, the best at each charge that the defect held. A relaxation stops, often at its first step in the second functional, once it is predicted to gain under 4 meV more in the first or 8 meV in the second, and that gain is counted. One that runs out of steps may have up to 50 meV left. The size correction (after Kumagai and Oba) uses a static permittivity of 4.0 to 8.8 by axis.", "Each charge's spin was chosen at a k-point that splits degenerate levels, and in PBEsol unless another came close there, so a higher one may be the true one. Only its likeliest places were calculated, so a lower one may have been missed. Only the nearest neighbours are listed, so longer bonds may be left out.", "The remaining notes are on the crystal's structure and ground state.", "The gap in r²SCAN+rVV10 is typically 20 to 30% too narrow, by our tests."], "caution": "Some of these results are doubtful; see the notes after them.", "structure": {"cell": {"a": 11.293, "b": 5.759, "c": 5.856, "beta": 121.02}, "sites": [["Si", "4b", 0, 0.2467, 0], ["Se", "2a", 0.1249, 0, 0.3472], ["Se", "2a", 0.3727, 0, 0.0863], ["Se", "2a", 0.6225, 0, 0.9012], ["S", "2a", 0.8865, 0, 0.6876]], "relaxed_in": "r²SCAN+rVV10", "starting_structure": "a calculated one from the Open Quantum Materials Database"}, "values": {"stable_charges": null, "transition_levels": null, "formation_energy_with_fermi_level_at_valence_band_top_eV": null, "formation_energy_with_fermi_level_in_mid_gap_eV": null}, "ground_state": {"method": "r²SCAN+rVV10", "program": "our DFT code", "energy_above_hull_meV_per_atom": 17, "magnetic_order": "none"}, "notes_on_the_results": {"notes": ["The band edges are HSE06's, by our DFT code, 2.9 eV apart. Aligned by the mean electrostatic potential, HSE06's valence-band top lies 0.36 eV below r²SCAN+rVV10's, and its conduction-band bottom 0.28 eV above r²SCAN+rVV10's, whose gap is 2.25 eV with the supercell's settings. Unless it is said below, a deep level stays put while those edges move, so its depth changes by that edge's shift.", "The defect's levels aren't settled, since at a charge of +2, 0 and −2 the whole cell rearranged. Started from the same rearrangement, the perfect supercell gains nothing that matters in PBEsol, so the rearrangement is the defect's own, and reaches too far for this cell.", "The study goes on without counting those runs of the defect, so none of the numbers below is settled. That leaves no calculated state at a charge of −2, though one there may be stable. It may lie far lower, so any formation energy below may be far too high, and any charge beyond those that were calculated is a guess. As the Fermi level rises through the gap, the defect's charge goes from +1 to 0. (+1/0) lies 0.61 eV above the valence-band top and 2.28 eV below the conduction-band bottom.", "At a charge of 0, it has 1 Se at 2.16 Å. At a charge of +1, with one unpaired electron and 52% of the atoms' spin on one S, it has 2 Se at 2.27 to 2.58 Å.", "Formation energy, not settled: 2.11 eV with the Fermi level in mid-gap (1.50 eV at the valence-band top and 2.11 eV at the conduction-band bottom), under the conditions of growth that favour the defect most, with a chemical potential, counted from the element at 0 K, of −0.37 eV for S, in equilibrium with elemental Se, solid SiS₂ from the Materials Project and solid SiSe₂ (structure by analogy). Under the conditions that favour it least, it costs 0.76 eV more. These energies put the crystal 17 meV per atom above its competing phases of other formulas, which is within the functional's error, so it is taken as level with them, which narrows the chemical potentials' range or fixes them.", "At a charge of +1 the defect can capture an electron from the conduction-band bottom, which frees 2.28 eV. Its luminescence isn't settled, since its levels aren't, so these numbers are only for information. The atoms then rearrange, by 29.1 amu^½ Å in mass-weighted distance, and give 0.39 eV to phonons, so the emission peaks at 1.89 eV. Of that relaxation, 0.07 eV is the correction for the cell's size, mostly for the ions' polarisation beyond it. The motion and its forces are only those within the cell. An atom moves by 1.5 Å or more, so that distance is too long if a like site lies nearer. By the forces that set off that motion, the phonons' mean energy is 35 meV, and so the Huang–Rhys factor is 11. That makes the band 0.28 eV wide at half its height in the cold, and 0.36 eV at 300 K. The two states' parabolas cross 2.3 eV up, which is the classical barrier to capture without light. Any error in HSE06's gap passes into these energies.", "At a charge of +2, 0 and −2 at least one starting structure didn't settle, or rearranged the whole cell, and is left out.", "These further numbers aren't settled. States at a charge of +2, 0 and −2 aren't counted, since the whole cell rearranged. If they are counted, then by r²SCAN+rVV10's own states, at +2, +1, 0 and −2, the charge is 0 throughout the gap, the uncounted state at a charge of +2 misses being stable by 0.47 eV and the uncounted state at a charge of −2 misses being stable by 0.06 eV. The formation energy in mid-gap is then 1.01 eV, under the conditions of growth that favour the defect most."]}, "run_times": {"this_property": ["Our DFT code, r²SCAN single point, 2 runs (6 atoms): 9 s (60 k-points) and 13 s (245 k-points) on 4 vCPUs (AMD EPYC).", "Our DFT code, r²SCAN single point with band energies, 3 runs (6 atoms): from 8 s (60 k-points, bands at 15 k-points) to 16 s (60 k-points, bands at 118 k-points) on 4 vCPUs (AMD EPYC), summing to 36 s.", "Our DFT code, HSE06 single point with band energies (6 atoms, 60 k-points, bands at 3 k-points): 42 s on 16 vCPUs (AMD EPYC).", "Our DFT code, r²SCAN DFPT Γ-point phonons, permittivity and Born charges with their ground state (6 atoms, 120 k-points, further k-points of its own for the field's response): 22 s on 16 vCPUs (AMD EPYC).", "pydefect, finite-size charge corrections, 15 runs: 2 s each on 4 vCPUs, summing to 30 s.", "Its runs, timed or not, include those on the perfect crystal, and any on an element, but not those behind its hull of competing phases."]}}